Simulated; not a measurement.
{"formula": "YPtZnAl2", "space_group": "I4mm", "property": "electric field gradients and quadrupole couplings", "method": {"name": "r²SCAN", "program": "dft", "known_error": "These runs use's own PAW data, which differ from the ground state's."}, "notes": ["The gradients are for atoms at rest. Vzz is the tensor's principal value of largest size. A coupling is the size of eQVzz/h, for the isotope's tabulated quadrupole moment Q (Stone, IAEA, INDC(NDS)-0833, 2021).", "Spin–orbit coupling is left out, which can move the gradients at and beside Pt. In our tests it moved some heavy elements' by next to nothing, and Bi's in Bi₂Se₃ by over half.", "We haven't compared a gradient at Pt with measurement, so the known error doesn't cover it."], "caution": "Some of these results are doubtful; see the notes after them.", "structure": {"cell": {"a": 4.116, "c": 10.894}, "sites": [["Y", "2a", 0, 0, 0], ["Pt", "2a", 0, 0, 0.374], ["Zn", "2a", 0, 0, 0.6022], ["Al", "4b", 0, 0.5, 0.2463]], "relaxed_in": "r²SCAN", "starting_structure": "a calculated one from the Open Quantum Materials Database"}, "values": {"sites": {"Y": {"Vzz_1e21_V_per_m2": 5.78, "asymmetry": 0.0}, "Pt": {"Vzz_1e21_V_per_m2": -2.48, "asymmetry": 0.0, "Vzz_axis": "along c (towards a neighbouring Zn)"}, "Zn": {"Vzz_1e21_V_per_m2": -2.11, "asymmetry": 0.0, "isotope": "67Zn", "quadrupole_coupling_size_MHz": 6.24, "highest_NQR_line_MHz": 1.87}, "Al": {"Vzz_1e21_V_per_m2": 1.75, "asymmetry": 0.16, "isotope": "27Al", "quadrupole_coupling_size_MHz": 6.2, "highest_NQR_line_MHz": 1.85}}}, "ground_state": {"method": "r²SCAN", "program": "dft", "energy_above_hull_meV_per_atom": 58, "magnetic_order": "none"}, "notes_on_the_results": {"notes": ["At Pt, a coarser mesh of k-points changes the gradient by 12%.", "By Löwdin's projections in the DFT code, Pt's d orbitals hold 9.11 electrons, and dxy + dx²−y² − (dxz + dyz)/2 − dz² is −0.02, with z along the axis of Vzz. These counts move charge from anions to cations, so they compare only between sites with like neighbours, and to about 0.03 electron. A positive imbalance makes Vzz more positive, but uneven p orbitals, which aren't counted, often outweigh it.", "The gradient at Pt is what is left of large parts that cancel.", "At Y, Zn and Al, a coarser mesh of k-points may change the gradient by up to a quarter, or by 0.04 × 10²¹ V/m² where it is small."]}, "run_times": {"this_property": ["r²SCAN single point with electric field gradients (5 atoms, 4,608 k-points): 41 s on 4 vCPUs (Intel Xeon).", "r²SCAN single point with electric field gradients on a coarser k-mesh as a check (5 atoms, 2,048 k-points): 32 s on 4 vCPUs (Intel Xeon).", "r²SCAN single point (5 atoms, 972 k-points): 15 s on 4 vCPUs (AMD EPYC).", "Together these used 5.9 vCPU-minutes."]}}